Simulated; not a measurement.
{"formula": "Cu5Au6Al", "space_group": "P2/m", "property": "Mössbauer parameters", "of": {"nucleus": "197Au"}, "method": {"name": "r²SCAN", "program": "dft", "known_error": "Those of linear gold(I) were 11 to 38% too small, and those of square-planar gold(III) up to 1.9 mm/s off, most of all where the measured one is near zero."}, "notes": ["Spin–orbit coupling is left out, which can move the gradients at and beside Au. In our tests it moved some heavy elements' by next to nothing, and Bi's in Bi₂Se₃ by over half."], "structure": {"cell": {"a": 4.558, "b": 5.754, "c": 7.071, "beta": 107.7}, "sites": [["Cu", "1a", 0, 0, 0], ["Cu", "2m", 0.2632, 0, 0.6608], ["Cu", "2n", 0.2627, 0.5, 0.6592], ["Au", "2j", 0.5, 0.2496, 0], ["Au", "4o", 0.2248, 0.2498, 0.3293], ["Al", "1b", 0, 0.5, 0]], "relaxed_in": "r²SCAN", "starting_structure": "a calculated one from the Alexandria database"}, "values": {"sites": {"Au1": {"isomer_shift_mm_per_s": null, "quadrupole_splitting_mm_per_s": 0.76, "Vzz_1e21_V_per_m2": 6.81, "asymmetry": 0.57, "Vzz_axis": "at 47° to its shortest bond (to Cu)"}, "Au2": {"isomer_shift_mm_per_s": null, "quadrupole_splitting_mm_per_s": -0.61, "Vzz_1e21_V_per_m2": -5.69, "asymmetry": 0.34, "Vzz_axis": "at 39° to its shortest bond (to Cu)"}}}, "ground_state": {"method": "r²SCAN", "program": "dft", "energy_above_hull_meV_per_atom": 0, "magnetic_order": "none"}, "notes_on_the_results": {"notes": ["The parameters are for atoms at rest. Velocities are for the γ ray of 77.3 keV. The splitting has the sign of eQVzz, for the ground level's tabulated quadrupole moment Q of +547 mb (Stone, IAEA, INDC(NDS)-0833, 2021). A site's number counts its element's sites in the structure's order.", "At Au1 the isomer shift comes out as +1.88 mm/s.", "At Au2 the isomer shift comes out as +1.78 mm/s.", "By Löwdin's projections in the DFT code, Au1's d orbitals hold 9.71 electrons, and dxy + dx²−y² − (dxz + dyz)/2 − dz² is 0.00, with z along the axis of Vzz; Au2's d orbitals hold 9.73 electrons, and dxy + dx²−y² − (dxz + dyz)/2 − dz² is −0.01, with z along the axis of Vzz. These counts move charge from anions to cations, so they compare only between sites with like neighbours, and to about 0.03 electron. A positive imbalance makes Vzz more positive, but uneven p orbitals, which aren't counted, often outweigh it.", "The isomer shift is against a source in Pt, from the density at the nucleus by a straight line that is fitted to the measured shifts of 12 sites. It misses those by nearly a fifth of their range, so the shift isn't given as a value."]}, "run_times": {"this_property": ["r²SCAN single point with electric field gradients (12 atoms, 1,050 k-points): 2.4 min on 16 vCPUs (Intel Xeon).", "r²SCAN single point with electric field gradients on a coarser k-mesh as a check (12 atoms, 528 k-points): 2.0 min on 4 vCPUs (Intel Xeon).", "r²SCAN single point (12 atoms, 528 k-points): 30 s on 16 vCPUs (AMD EPYC).", "Together these used 54 vCPU-minutes."]}}